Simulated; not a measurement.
{"formula": "BiSbO4", "space_group": "C2/c", "property": "relaxed structure and formation energy", "method": {"name": "r²SCAN", "program": "dft", "known_error": "On oxides and halides in our tests, it missed measured formation enthalpies by 0.07 eV per atom and volumes by 1% on average. Its competing phases and elements may have used one too. Put on one zero, their energies agreed within 0.13 meV per atom in nine of ten, but about one magnetic run in fifty ended in another state."}, "notes": ["A learned potential took the relaxation's first steps, and DFT finished it. No distortion of lower symmetry was looked for, except any that an order of spins or orbitals brings, so the crystal may be unstable against one.", "The values with spin–orbit coupling rest on a further run, with no atom moved. All the others leave it out. In our tests on four compounds of Pb, formation energies lay 0.12 eV per atom below measured enthalpies on average without the coupling, and 0.03 below with it.", "The hull is built from a list of measured and predicted phases of these elements, in the same method. Most of those were relaxed by a learned potential and then loosely by DFT, which in a few left the potential's cell as it was.", "Without spin–orbit coupling, which lowers free atoms of Tl, Pb, Bi and Po, the cohesive energy is too high.", "A label such as O1 counts that element's sites, in the structure's order.", "A crystal with this formula and space group has been made, but this one began from another, predicted structure, and needn't have the same arrangement of atoms.", "The formation energy is relative to rhombohedral Bi, rhombohedral Sb and O₂ molecules.", "With spin–orbit coupling a gap in r²SCAN is usually too narrow, so it needn't be nearer the real one than the gap without."], "values": {"formation_energy_eV_per_atom": -1.454, "energy_above_hull_meV_per_atom": 61, "cohesive_energy_eV_per_atom": 4.15, "band_gap_eV": 2.94, "gap_is_direct": false, "least_direct_gap_eV": 2.97, "density_g_per_cm3": 8.11, "volume_Å3_per_atom": 13.47, "magnetic_order": "none", "formation_energy_with_spin_orbit_eV_per_atom": -1.361, "band_gap_with_spin_orbit_eV": 2.74, "least_direct_gap_with_spin_orbit_eV": 2.77, "dimensions_of_bonding": 3, "is_polar": false, "nearest_neighbours_Å": {"Sb–O": 1.96, "Bi–O": 2.27}, "neighbours": {"Bi": "8 O (6 at 2.27 to 2.58 and 2 at 2.90 Å)", "Sb": "6 O (2 at 1.96, 2 at 1.99 and 2 at 2.08 Å) [SbO₆ octahedron, angles 79 to 109°]", "O1": "1 Sb at 1.96 Å and 2 Bi at 2.27 and 2.34 Å", "O2": "2 Sb at 1.99 and 2.08 Å (101° apart) and 2 Bi at 2.58 and 2.90 Å"}, "shortest_distances_of_other_pairs_Å": {"Sb–Sb": 3.14, "Bi–Sb": 3.64, "Bi–Bi": 3.64}, "lowest_mixture_of_other_formulas": [{"formula": "BiSb3O9", "space_group": "P2_1/m", "share_of_atoms": 0.542, "formation_energy_eV_per_atom": -1.459, "structure_is_from": "Alexandria"}, {"formula": "Bi3SbO7", "space_group": "P-1", "share_of_atoms": 0.458, "formation_energy_eV_per_atom": -1.423, "structure_is_from": "the Materials Project"}], "energy_above_that_mixture_meV_per_atom": -11}, "measured": ["Measured: volume 12.86 Å³/atom (293 K, diffraction)."], "structure": {"cell": {"a": 7.124, "b": 11.054, "c": 5.034, "beta": 125.39}, "sites": [["Bi", "4e", 0, 0.1526, 0.25], ["Sb", "4e", 0, 0.5849, 0.25], ["O", "8f", 0.152, 0.2899, 0.6612], ["O", "8f", 0.2064, 0.462, 0.2172]], "relaxed_in": "r²SCAN", "before_relaxation": {"source": "a calculated one from the Alexandria database", "space_group": "C2/c", "cell": {"a": 7.187, "b": 11.201, "c": 5.104, "beta": 125.93}, "sites": [["Bi", "4e", 0, 0.1514, 0.25], ["Sb", "4e", 0, 0.5853, 0.25], ["O", "8f", 0.153, 0.2899, 0.6628], ["O", "8f", 0.2109, 0.4638, 0.2202]]}}, "notes_on_the_results": {"notes": ["Through its 8 O, Bi shares edges with 4 Bi and 4 Sb, and corners with 4 Sb. Through its 6 O, Sb shares edges with 4 Bi and 2 Sb, and corners with 4 Bi.", "The crystal lies 61 meV per atom above another structure of this formula, a measured one (COD 1558107) in space group C2/c too but with its atoms arranged differently. That structure has a formation energy of −1.516 eV per atom and 13.1 Å³ per atom, and is listed with 12 atoms in its primitive cell. On its own mesh of k-points, that structure's gap is 3.4 eV in r²SCAN.", "No moments survive from a start with parallel spins.", "The band gap is indirect, from a point near k = (0.47, 0, 0.12) to a point near k = (0.39, 0, 0.14). At their nearest, the two edges' k-points lie 0.08 Å⁻¹ apart. The least direct gap lies at a point near k = (0.43, 0, 0.14). Here k is in the reciprocal axes of the conventional cell.", "Without spin–orbit coupling, a wide gap in r²SCAN of an oxide of Bi is typically within about 10% of the measured edge of absorption."]}, "run_times": {"relaxation_and_ground_state": ["The learned potential PET-MAD, first guess at the structure, which DFT may not use (12 atoms): 19 s on 4 vCPUs (AMD EPYC).", "r²SCAN single point, 3 runs (12 atoms): from 7 s (36 k-points) to 18 s (240 k-points) on 4 vCPUs (AMD EPYC), summing to 37 s.", "r²SCAN relaxation (12 atoms, 60 k-points, 8 steps): 19 s on 4 vCPUs (AMD EPYC).", "r²SCAN single point with band energies (12 atoms, 60 k-points, bands at 120 k-points): 10 s on 16 vCPUs (AMD EPYC).", "r²SCAN single point with band energies, 2 runs (12 atoms, 60 k-points): 11 s (bands at 15 k-points) and 14 s (bands at 41 k-points) on 4 vCPUs (AMD EPYC).", "r²SCAN+SOC single point with band energies, 2 runs (12 atoms, 36 k-points): 8 s (with a search for the band edges over many further k-points) and 9 s (bands at 14 k-points) on 16 vCPUs (AMD EPYC).", "Together these used 14 vCPU-minutes."]}}